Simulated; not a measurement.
{"formula": "MnScGaS4", "space_group": "Pnma", "property": "magnetic ground state among collinear orders", "method": {"name": "r²SCAN", "program": "dft", "known_error": "On insulators without a U in our tests, it told rightly whether a magnet has a net moment or is an antiferromagnet in 124 of 135, missed measured ordered moments by 0.4 μB on average, and gave an order to 9 of 22 that really have none. Its competing phases and elements may have used any of our builds. Put on one zero, their energies agreed within 0.13 meV per atom in nine of ten, but about one magnetic run in fifty ended in another state."}, "notes": ["The moments are spins alone, and a site's is that within a sphere whose radius is about 0.4 of its atom's shortest bond."], "caution": "Some of these results are doubtful; see the notes after them.", "values": {"magnetic_order": "antiferromagnetic", "kind_of_order_is_decided_in_this_method": true, "net_moment_μB_per_formula_unit": 0.0, "site_moments_μB": {"Mn": [4.33, -4.33]}, "list_of_orders": [{"order": "the ground state's order (spins opposed in all of the Mn–Mn pairs at 3.69 Å, none at 6.09 Å, none at 7.10 Å and all at 7.12 Å)", "energy_meV_per_magnetic_atom": -6.7}, {"order": "spins opposed in all of the Mn–Mn pairs at 3.69 Å, none at 6.09 Å, half at 7.10 Å and all at 7.12 Å", "energy_meV_per_magnetic_atom": -5.6}, {"order": "spins opposed in half of the Mn–Mn pairs at 3.69 Å, all at 6.09 Å, half at 7.10 Å and half at 7.12 Å", "energy_meV_per_magnetic_atom": -4.6}, {"order": "spins opposed in half of the Mn–Mn pairs at 3.69 Å, none at 6.09 Å, none at 7.10 Å and half at 7.12 Å", "energy_meV_per_magnetic_atom": -4.5}, {"order": "parallel spins", "energy_meV_per_magnetic_atom": 0}]}, "structure": {"cell": {"a": 12.832, "b": 7.389, "c": 6.089}, "sites": [["Mn", "4a", 0, 0, 0], ["Sc", "4c", 0.2336, 0.25, 0.5034], ["Ga", "4c", 0.4115, 0.25, 0.9247], ["S", "4c", 0.0706, 0.25, 0.7434], ["S", "4c", 0.4098, 0.25, 0.2905], ["S", "8d", 0.1687, 0.5113, 0.2519]], "relaxed_in": "r²SCAN", "starting_structure": "a calculated one from the Materials Project"}, "ground_state": {"method": "r²SCAN", "program": "dft", "energy_above_hull_meV_per_atom": 21}, "notes_on_the_results": {"notes": ["By their coarse meshes of k-points, the list's energies can be several meV off.", "Spins are opposed in all of the Mn–Mn pairs at 3.69 Å. The spins form alternating (010) layers, 3.7 Å apart.", "This is the lowest state found from 13 collinear starts. The list's distances and energies, per Mn, are from rougher runs with fewer k-points, on the structure relaxed from parallel spins. With the full k-points, and relaxed only where that promised a gain, this state lies 6.7 meV per Mn below parallel spins. Relaxing this order promised next to no gain, so its structure is the one to which the parallel start relaxed. The list leaves out further states, from −4.5 up.", "Without a U, the gap in r²SCAN of a compound with moments on an open d shell can be several times too narrow."]}}